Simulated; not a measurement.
{"formula": "SrAgTe2", "space_group": "I4/mmm", "property": "electric field gradients and quadrupole couplings", "method": {"name": "r²SCAN+rVV10", "program": "dft", "known_error": "In our tests on 74 crystals, 83 quadrupole couplings of various elements lay typically 10% from the measured ones, and within 25% four times in five, though small ones can be far off."}, "notes": ["The gradients are for atoms at rest. Vzz is the tensor's principal value of largest size. A coupling is the size of eQVzz/h, for the isotope's tabulated quadrupole moment Q (Stone, IAEA, INDC(NDS)-0833, 2021). A site's number counts its element's sites in the structure's order.", "Spin–orbit coupling is left out, which can move the gradients at and beside Te. In our tests it moved some heavy elements' by next to nothing, and Bi's in Bi₂Se₃ by over half."], "caution": "Some of these results are doubtful; see the notes after them.", "values": {"sites": {"Ag": {"Vzz_1e21_V_per_m2": -0.33, "asymmetry": 0.01}, "Sr": {"Vzz_1e21_V_per_m2": 0.41, "asymmetry": 0.04, "Vzz_axis": "along c", "isotope": "87Sr", "quadrupole_coupling_size_MHz": 3.05, "highest_NQR_line_MHz": 0.508}, "Te1": {"Vzz_1e21_V_per_m2": -32.9, "asymmetry": 0.43}, "Te2": {"Vzz_1e21_V_per_m2": 1.72, "asymmetry": 0.03}}}, "structure": {"cell": {"a": 4.61, "c": 21.724}, "sites": [["Ag", "4d", 0, 0.5, 0.25], ["Sr", "4e", 0, 0, 0.1108], ["Te", "4c", 0, 0.5, 0], ["Te", "4e", 0, 0, 0.3319]], "relaxed_in": "r²SCAN+rVV10", "starting_structure": "a calculated one from the Alexandria database"}, "ground_state": {"method": "r²SCAN+rVV10", "program": "dft", "energy_above_hull_meV_per_atom": 63, "magnetic_order": "none"}, "notes_on_the_results": {"notes": ["At Ag, Te1 and Te2, a coarser mesh of k-points may change the gradient by up to a quarter, or by 0.04 × 10²¹ V/m² where it is small.", "The remaining notes are on the crystal's structure and ground state.", "The crystal's relaxation began in space group Fmmm with 8 atoms in the primitive cell, and ended within 0.03 Å of the higher symmetry of space group I4/mmm."]}, "run_times": {"this_property": ["r²SCAN+rVV10 single point with electric field gradients, 2 runs (8 atoms): 12 s (784 k-points) and 21 s (1,944 k-points) on 16 vCPUs (AMD EPYC)."]}}